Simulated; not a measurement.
{"formula": "Sc5Ni6Al", "space_group": "Immm", "property": "electric field gradients and quadrupole couplings", "method": {"name": "r²SCAN", "program": "our DFT code", "known_error": "In our tests on 74 crystals, 83 quadrupole couplings of various elements lay typically 10% from the measured ones, and within 25% four times in five, though small ones can be far off."}, "notes": ["The gradients are for atoms at rest. Vzz is the tensor's principal value of largest size. A coupling is the size of eQVzz/h, for the isotope's tabulated quadrupole moment Q (Stone, IAEA, INDC(NDS)-0833, 2021). A site's number counts its element's sites in the structure's order."], "caution": "Some of these results are doubtful; see the notes after them.", "values": {"sites": {"Sc1": {"Vzz_1e21_V_per_m2": -0.61, "asymmetry": 0.6, "isotope": "45Sc", "quadrupole_coupling_size_MHz": 3.23, "highest_NQR_line_MHz": 0.667}, "Sc2": {"Vzz_1e21_V_per_m2": 0.16, "asymmetry": 0.27, "isotope": "45Sc", "quadrupole_coupling_size_MHz": 0.852, "highest_NQR_line_MHz": 0.181}, "Sc3": {"Vzz_1e21_V_per_m2": -0.14, "asymmetry": 0.83, "isotope": "45Sc", "quadrupole_coupling_size_MHz": 0.771, "highest_NQR_line_MHz": 0.153}, "Ni1": {"Vzz_1e21_V_per_m2": 2.27, "asymmetry": 0.99, "isotope": "61Ni", "quadrupole_coupling_size_MHz": 8.9, "highest_NQR_line_MHz": 5.13}, "Ni2": {"Vzz_1e21_V_per_m2": -2.0, "asymmetry": 0.16, "isotope": "61Ni", "quadrupole_coupling_size_MHz": 7.85, "highest_NQR_line_MHz": 3.94}, "Al": {"Vzz_1e21_V_per_m2": 0.28, "asymmetry": 0.61, "Vzz_axis": "along b", "isotope": "27Al", "quadrupole_coupling_size_MHz": 0.994, "highest_NQR_line_MHz": 0.28}}}, "structure": {"cell": {"a": 4.381, "b": 6.196, "c": 13.185}, "sites": [["Sc", "2a", 0, 0, 0], ["Sc", "4i", 0, 0, 0.3379], ["Sc", "4j", 0.5, 0, 0.1686], ["Ni", "4h", 0, 0.2454, 0.5], ["Ni", "8l", 0, 0.2555, 0.1616], ["Al", "2d", 0.5, 0, 0.5]], "relaxed_in": "r²SCAN", "starting_structure": "a calculated one from the Alexandria database"}, "ground_state": {"method": "r²SCAN", "program": "our DFT code", "energy_above_hull_meV_per_atom": 45, "magnetic_order": "none"}, "notes_on_the_results": {"notes": ["At Al, a coarser mesh of k-points changes the gradient by 5%.", "By Löwdin's projections, Al's p orbital along the axis of Vzz holds 0.91 electrons, and the two across it 0.94 each on average. These counts move charge from anions to cations, so they compare only between sites with like neighbours, and to about 0.03 electron. In our tests an imbalance of under 0.2 electron followed the gradient poorly.", "The gradient at Ni1 and Ni2 is less sure than the known error says. In our repeats of gradients over 0.3 × 10²¹ V/m² that passed our other checks, our DFT code's and VASP's sizes differed by over a quarter at 17 of 48 sites of Ni and 12 of 44 of Ir, against 4% of all others.", "At Sc1, Sc2, Sc3, Ni1 and Ni2, a coarser mesh of k-points may change the gradient by up to a quarter, or by 0.04 × 10²¹ V/m² where it is small.", "Where the asymmetry is near 1, Vzz's sign and axis say little."]}, "run_times": {"this_property": ["Our DFT code, r²SCAN single point with electric field gradients (12 atoms, 1,125 k-points): 21 s on 16 vCPUs (AMD EPYC).", "Our DFT code, r²SCAN single point with electric field gradients (12 atoms, 480 k-points): 31 s on 4 vCPUs (AMD EPYC).", "Our DFT code, r²SCAN single point (12 atoms, 480 k-points): 50 s on 4 vCPUs (AMD EPYC).", "Together these used 11 vCPU-minutes."]}}